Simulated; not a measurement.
{"formula": "CuIn3P2Te2", "space_group": "P-4m2", "property": "point defect", "of": {"defect": "Fe on Cu's site"}, "method": {"name": "r²SCAN+rVV10 supercell at one k-point, searched from several starting structures in PBEsol, corrected for its size, and set against HSE06's band edges", "program": "VASP 6.6.1, with our DFT code for the band edges and the permittivity, and pydefect 0.10.1 for the correction", "known_error": "Twenty-nine levels of Ti to Cu, nearly all in tetrahedral semiconductors, were 0.2 eV from measured ones on average, but both in gaps of over 3.5 eV were 0.8 too high; formation energies were 0.5 eV off for Schottky and Frenkel pairs, nearly all in halides, and a like calculation of neutral oxygen vacancies was 0.8 eV off."}, "notes": ["Where Fe has a partly filled d or f shell, its levels are less sure, since r²SCAN misplaces such a shell.", "The remaining notes are on the crystal's structure and ground state.", "The ground state's two gaps alone don't show whether spin–orbit coupling has inverted the bands.", "r²SCAN+rVV10 puts Cu's and Ag's filled d levels too high, so such a compound's gap is typically 0.6 to 1.1 eV too narrow, and can close.", "With spin–orbit coupling a gap in r²SCAN+rVV10 is usually too narrow, unless the bands are inverted, so it needn't be nearer the real one than the gap without."], "caution": "Some of these results are doubtful; see the notes after them.", "structure": {"cell": {"a": 4.262, "c": 12.137}, "sites": [["Cu", "1a", 0, 0, 0], ["In", "1d", 0, 0, 0.5], ["In", "2f", 0.5, 0.5, 0.2639], ["P", "2g", 0, 0.5, 0.3817], ["Te", "2g", 0, 0.5, 0.8845]], "relaxed_in": "r²SCAN+rVV10", "starting_structure": "a calculated one, made by putting other elements into a structure from the Materials Project or the Crystallography Open Database and relaxing it with the learned potential PET-OMat"}, "values": {"host_band_gap_eV": 0.8, "stable_charges": [1, 0], "transition_levels": [{"charges": "+1/0", "above_valence_band_eV": 0.69, "below_conduction_band_eV": 0.11}], "formation_energy_with_fermi_level_at_valence_band_top_eV": {"+1": 1.07, "0": 1.76, "-1": 3.31}, "formation_energy_with_fermi_level_in_mid_gap_eV": 1.47, "growth_for_these_energies": {"favours_the_defect": "most", "chemical_potentials_from_elements_at_0_K_eV": {"Fe": -0.98, "Cu": -0.07}, "in_equilibrium_with": ["the phases into which the crystal would decompose, in its place", "solid Cu₂P from Alexandria", "solid InP from the Materials Project", "solid InTe (structure by analogy)", "solid CuIn₅Te₈ from the Materials Project", "solid FeP₄ from the Materials Project"]}, "unpaired_electrons": {"+1": 4, "0": 3}}, "ground_state": {"method": "r²SCAN+rVV10", "program": "our DFT code", "energy_above_hull_meV_per_atom": 12, "magnetic_order": "none"}, "notes_on_the_results": {"notes": ["Charges from +3 to −3 were calculated, in a supercell of 48 atoms whose images lie 9.5 Å apart. There, at one mean-value k-point, away from Γ, VASP relaxed 34 defect structures with PBEsol, and then, with r²SCAN+rVV10, the best at each charge that the defect held. A relaxation stops, often at its first step in the second functional, once it is predicted to gain under 4 meV more in the first or 8 meV in the second, and that gain is counted. One that runs out of steps may have up to 50 meV left. The size correction (after Kumagai and Oba) uses a static permittivity of 12.0 to 12.2 by axis, from our DFT code's perturbation theory with r²SCAN. That functional gives this crystal a direct gap of only 0.32 eV, so the permittivity is a rough one, from a coarse k-mesh that avoids the points of high symmetry.", "Aligned by the mean electrostatic potential, HSE06's valence-band top lies 0.38 eV below r²SCAN+rVV10's, and its conduction-band bottom 0.11 eV above r²SCAN+rVV10's, whose gap is 0.31 eV with the supercell's settings. These values leave out spin–orbit coupling, which narrows the ground state's gap by 0.12 eV. Unless it is said below, a deep level stays put while those edges move, so its depth changes by that edge's shift.", "At a charge of +1, with four unpaired electrons and 90% of the atoms' spin on one Fe, it has 4 Te at 2.61 Å, where Cu had 4 Te at 2.55 Å. At a charge of 0, with three unpaired electrons and 97% of the atoms' spin on one Fe, it has 4 Te at 2.58 Å, where Cu had 4 Te at 2.55 Å.", "These energies put the crystal 12 meV per atom above its competing phases of other formulas, which is within the functional's error, so it is taken as level with them, which narrows the chemical potentials' range or fixes them.", "With the Fermi level at the valence-band top, the formation energy is 4.65 eV at a charge of +3, 5.14 eV at −2 and 7.98 eV at −3. By these runs those charges are never stable, and in a larger cell the defect may not keep them.", "At a charge of −1, where it isn't stable, the last carriers may be the band's own, which only so small a cell holds near the defect. Only the nearest neighbours are listed, so longer bonds may be left out."]}, "run_times": {"this_property": ["Our DFT code, r²SCAN single point, 2 runs (8 atoms): 10 s (50 k-points) and 14 s (243 k-points) on 4 vCPUs (AMD EPYC).", "Our DFT code, r²SCAN single point with band energies, 4 runs (8 atoms): from 10 s (147 k-points, bands at 4 k-points) to 25 s (100 k-points, bands at 78 k-points) on 4 vCPUs (AMD EPYC), summing to 58 s.", "Our DFT code, HSE06 single point with band energies (8 atoms, 147 k-points, bands at 3 k-points): 2.2 min on 16 vCPUs (AMD EPYC).", "Our DFT code, HSE06 single point (8 atoms, 147 k-points): 69 s on 16 vCPUs (AMD EPYC).", "Our DFT code, r²SCAN DFPT permittivity and Born charges with their ground state (8 atoms, 36 k-points): 4.1 min on 4 vCPUs (AMD EPYC).", "Our DFT code, r²SCAN DFPT Γ-point phonons with their ground state (8 atoms, 36 k-points): 12 min on 4 vCPUs (AMD EPYC).", "pydefect, finite-size charge corrections, 38 runs: 2 to 3 s each on 4 vCPUs, summing to 89 s.", "Its runs, timed or not, include those on the perfect crystal, and any on an element, but not those behind its hull of competing phases."]}}